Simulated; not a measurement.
{"step": "Ti(N(CH3)2)2Cl2* + Al(N(CH3)2)2* → Al(N(CH3)2)2Cl* + Ti(N(CH3)2)2Cl*", "face": "Al₃Ti(110)", "about": "Part of a network of reactions for the thermal atomic layer deposition of Al3Ti on itself. The slab was cut from the crystal at rev-vdW-DF2's lattice (a = 3.833, c = 8.610 Å), and is 8.1 Å thick, with its lowest 57% of atoms held and Al outermost. In rev-vdW-DF2 it had the lowest surface energy of 23 endings of 9 low-index faces that aren't polar, each in its smallest cell, at chemical potentials midway between those of the film's equilibria with its two neighbouring solids. In rev-vdW-DF2's tests of this slab with Cl, CO and an adatom, a finer k-mesh than the energies' moved an energy of adsorption by up to 0.03 eV (1.9%), a wider cell (where the site was the same) by 0.007 eV (0.5%), and more held layers by 0.07 eV (4.5%), where the percentages are of those energies' mean size.", "method": "Plane-wave PAW DFT in our DFT code. rev-vdW-DF2 made the structures and vibrations, from starts that learned potentials proposed, and r²SCAN+rVV10, optB88-vdW and RPBE are single points on those structures. optB88-vdW is close kin to rev-vdW-DF2, so their agreement shows little, and RPBE has no dispersion, so it binds large fragments too weakly. A star marks what is adsorbed. Each fragment is alone in its cell on a clean face, where a film that grows is crowded and rough. Energies are electronic, with no zero-point energy unless they say so. The slab is Al88Ti24, with its lowest 64 atoms held, in a cell of 1.87 nm² by 27.5 Å, with a dipole correction. Its k-mesh is 2×2 shifted for structures and 2×2 shifted for energies, which are extrapolated from a Gaussian smearing of 0.2 eV. Each energy had a search for lower electronic states. rev-vdW-DF2's also tested for a magnet, and the other methods have spin only where it found one. Wavenumbers are with the slab held still, so by the reduced mass the stretch of a bond to one of its atoms is too low, by up to about half where that atom is much the lighter. Reactants and products are each at their lowest found, and apart, from runs that aren't among those timed here. For a metal complex that any cycle doses, a whole silane, H2, O2, O3 and N2O, that is only among the forms in which it lands from the gas. Atoms count as bonded within 1.22 times the sum of their covalent radii plus 0.1 Å, and hollows of different stacking aren't told apart.", "search": "The learned potential PET-MAD began 18 scans and 40 guesses with the bonds half made, and refined the lowest, which it also tried at 24 other places. Another learned potential climbed from 32 copies of the lowest tops. DFT tried 3 of the lowest paths, and a lower one may exist. Moves between sites and conformers are taken to be faster than the step. One calculator jumped between all these structures, which is the likely cause of any warning on its trajectory's energy.", "known_errors": ["Against 15 barriers of small molecules on Ru, Rh, Ir and NiAl, derived from measurements (three are those of functionals that match molecular beams, one of them RPBE), the mean absolute error was 0.41 eV (46% of the mean size) in rev-vdW-DF2, 0.50 (55%) in r²SCAN+rVV10, 0.35 (39%) in optB88-vdW and 0.16 (18%) in RPBE. On average rev-vdW-DF2 put the 7 from the gas 0.56 eV (77%) too low, the 5 splittings on the surface 0.29 eV (31%) too low and the 3 recombinations 0.28 eV (22%) too high. In rev-vdW-DF2, 29 differences between them of over 0.2 eV (0.87 on average) were 58% off, and 86% had the right sign. So rev-vdW-DF2 missed our pass mark (0.2 eV and 25%, with differences under 50% off and 85% right in sign). RPBE met it. Trends between faces are barely tested. No measured case had a halogen, a precursor or a large ligand, or was on Mo or a silicide.", "In all 26 whole reactions that were checked against tabulated enthalpies (of metal halides, carbonyls and RuO₄), all four methods put the way from the gaseous precursor to the film too far uphill, by a mean 1.6 to 1.9 eV a molecule (47% to 57% of the mean size). Their spread doesn't show this error, and how it's shared among the steps is unknown.", "A random 162 steps were searched again on PET-MAD alone, about three times as hard and from another seed. In rev-vdW-DF2 its top was over 0.1 eV lower (about 14% of a typical barrier) in 24, and that much higher in 11. Only 10 of the lower ones were converged saddles that lead to the products, and those were at most 0.5 eV lower.", "As a test of the program alone, VASP made r²SCAN+rVV10 single points on the same structures for 1099 steps of smaller fragments without spin. Its barriers differed from our DFT code's by a mean 0.004 eV (0.6% of their mean size), and by at most 0.03."], "outcome": "The top is a saddle that was converged on DFT's forces, with a negative curvature along its mode. DFT relaxations from its two sides gave the structures before and after it. Those could stop at 0.05 eV/Å, so either may be a shelf and no true minimum.", "top_above_the_reactants_eV": {"rev-vdW-DF2": 0.94, "r²SCAN+rVV10": 0.88, "optB88-vdW": 0.89, "RPBE": 1.09, "range": "0.21 eV, 22% of their mean size (0.06 eV without RPBE)"}, "reaction_energy_eV": {"rev-vdW-DF2": -0.17, "r²SCAN+rVV10": -0.22, "optB88-vdW": -0.22, "RPBE": -0.3, "range": "0.13 eV, 57% of their mean size (0.05 eV without RPBE)", "signs": "agree"}, "rates": {"about": "By transition-state theory, at kT/h over the highest in free energy of the top and the two sides, with no tunnelling, diffusion or count of equivalent paths. Where two fragments meet, a constant is per site, and is to be multiplied by both coverages. The adsorbate's atoms vibrate harmonically on a rigid slab, with imaginary modes and those under 50 cm⁻¹ raised to that, which understates the entropy of what is loosely bound.", "°C": [200, 300, 400], "forward": {"rev-vdW-DF2_zero_point_change_to_the_top_eV": -0.03, "rev-vdW-DF2_prefactor_over_the_top_at_300_°C_per_s": "7.4e+12", "log10_rate_constant_per_s": {"rev-vdW-DF2": [3.2, 4.9, 6.1], "r²SCAN+rVV10": [3.7, 5.3, 6.5], "optB88-vdW": [3.6, 5.3, 6.4], "RPBE": [1.6, 3.6, 5.0], "range": [2.1, 1.7, 1.5], "range_without_RPBE": [0.5, 0.4, 0.4]}}, "backward": {"rev-vdW-DF2_zero_point_change_to_the_top_eV": -0.02, "rev-vdW-DF2_prefactor_over_the_top_at_300_°C_per_s": "1.3e+12", "log10_rate_constant_per_s": {"rev-vdW-DF2": [0.5, 2.5, 4.0], "r²SCAN+rVV10": [0.5, 2.5, 4.0], "optB88-vdW": [0.5, 2.5, 3.9], "RPBE": [-2.5, 0.0, 1.8], "range": [3.0, 2.5, 2.2], "range_without_RPBE": [0.0, 0.0, 0.1]}}}, "in_rev-vdW-DF2": {"apart": {"Ti(N(CH3)2)2Cl2*": "Ti to 4 Al and 1 Ti; N to 1 Al (×2); Cl to 1 Al (×2)", "Al(N(CH3)2)2*": "Al to 4 Al and 1 Ti; N to 1 Al (×2)", "Al(N(CH3)2)2Cl*": "Al to 4 Al and 1 Ti; N to 1 Al (×2)", "Ti(N(CH3)2)2Cl*": "Ti to 4 Al and 1 Ti; N to 1 Al (×2)"}, "along_the_path": {"before": {"eV_against_the_top_on_the_structures_mesh": -0.05, "parting_Ti1–Cl21_Å": 2.54, "forming_Cl21–Al22_Å": 3.48, "bonded": "Ti to 2 Al and 1 Ti; N to 1 Al (×4); Cl to 1 Al; Al to 4 Al and 1 Ti"}, "top": {"eV_against_the_top_on_the_structures_mesh": 0.0, "parting_Ti1–Cl21_Å": 2.84, "forming_Cl21–Al22_Å": 2.87, "bonded": "Ti to 2 Al and 1 Ti; N to 1 Al (×4); Cl to 1 Al; Al to 4 Al and 1 Ti"}, "after": {"eV_against_the_top_on_the_structures_mesh": -0.17, "parting_Ti1–Cl21_Å": 3.72, "forming_Cl21–Al22_Å": 2.3, "bonded": "Ti to 2 Al and 1 Ti; N to 1 Al (×4); Cl to 1 Al; Al to 4 Al and 1 Ti"}}, "at_the_top": {"bonds_to_the_slab_Å": {"Ti1–Al(s)": [2.82, 2.84], "Ti1–Ti(s)": [3.2], "N6–Al(s)": [2.02], "N15–Al(s)": [2.0], "Cl21–Al(s)": [2.38], "Al22–Ti(s)": [2.63], "Al22–Al(s)": [2.76, 2.79, 2.81, 3.0], "N27–Al(s)": [2.18], "N36–Al(s)": [2.11]}, "own_bonds_Å": {"Ti1–N6": 2.06, "C2–N6": 1.47, "N6–C7": 1.47, "Ti1–N15": 2.08, "C11–N15": 1.48, "N15–C16": 1.47, "Ti1–Cl20": 2.34, "Ti1–Cl21": 2.84, "Al22–N27": 1.97, "C23–N27": 1.48, "N27–C28": 1.48, "Al22–N36": 1.96, "C32–N36": 1.48, "N36–C37": 1.48}, "bader_charge_e": "not given, as its basins were doubtful", "work_function_eV": {"clean": 4.31, "with_it": 3.84}, "d_band_centre_of_the_bonded_atoms_when_clean_eV": 1.23, "moment_of_the_cell_μB": 0.47, "largest_move_of_a_slab_atom_Å": 0.26, "wavenumbers_cm-1": "83i 60 66 69 79 88 107 113 119 124 129 132 144 148 156 165 174 185 187 192 197 199 212 214 228 234 243 249 260 266 269 270 291 297 304 308 329 346 359 367 407 421 426 439 487 497 500 532 878 881 890 896 1011 1017 1017 1019 1055 1061 1074 1075 1084 1089 1089 1098 1109 1113 1131 1135 1196 1197 1202 1203 1374 1379 1380 1384 1400 1400 1404 1405 1409 1409 1412 1416 1416 1423 1426 1432 1437 1437 1438 1446 1450 1452 1454 1456 2839 2842 2871 2885 2886 2896 2899 2900 2900 2923 2936 2941 2947 2952 2954 2957 2959 2966 2982 2991 3011 3015 3032 3106", "structure_Å": "Ti1 0.00 0.00 1.92; C2 -2.23 1.49 2.51; H3 -1.45 2.15 2.05; H4 -3.20 1.90 2.17; H5 -2.15 1.57 3.60; N6 -2.05 0.09 2.08; C7 -2.93 -0.76 2.91; H8 -3.95 -0.33 2.92; H9 -2.55 -0.81 3.95; H10 -3.01 -1.77 2.49; C11 -0.45 -2.93 2.86; H12 -0.02 -3.95 2.86; H13 -0.55 -2.58 3.91; H14 -1.45 -2.99 2.40; N15 0.42 -2.02 2.09; C16 1.80 -2.18 2.59; H17 2.14 -3.23 2.49; H18 2.49 -1.55 2.00; H19 1.85 -1.89 3.65; Cl20 0.14 0.23 4.25; Cl21 2.31 1.60 2.33; Al22 4.96 2.04 1.32; C23 4.72 -0.30 3.32; H24 5.03 -1.36 3.40; H25 4.99 0.20 4.27; H26 3.64 -0.25 3.20; N27 5.43 0.34 2.18; C28 6.87 0.24 2.50; H29 7.09 0.76 3.46; H30 7.18 -0.82 2.62; H31 7.49 0.68 1.71; C32 3.96 4.41 2.87; H33 3.79 3.91 3.84; H34 4.15 5.48 3.07; H35 3.04 4.32 2.27; N36 5.10 3.82 2.15; C37 6.32 3.99 2.99; H38 6.19 3.52 3.98; H39 6.53 5.07 3.14; H40 7.20 3.54 2.49; Ti(s) 0.28 0.35 -1.24; Al(s) -2.14 -0.40 0.13; Al(s) 0.09 -2.20 0.12; Al(s) 2.64 1.17 0.00; Ti(s) 5.08 2.01 -1.30; Al(s) 7.46 2.85 -0.12; Al(s) 5.33 4.57 0.20; Al(s) 4.95 -0.48 0.22"}}, "notes": ["Whatever has over nine atoms other than H is in a wider cell than the rest. Each energy is taken against its own cell's clean slab."], "doubts": ["Some of these results are doubtful; see the notes after them."], "notes_on_the_results": {"doubts": ["The top has a moment in r²SCAN+rVV10 that differs from rev-vdW-DF2's by over 2 μB, so that energy may include the slab's own magnetism."]}, "run_times": ["a search for a fragment's poses with the learned potential PET-MAD (133 atoms): 1,255 s on 16 vCPUs (AMD EPYC).", "a search for a step's saddles with the learned potential PET-MAD (152 atoms): 4,287 s on 16 vCPUs (Intel Xeon).", "rev-vdW-DF2 search for a saddle and its ends in our DFT code, with the learned potential PET-MAD choosing the steps (152 atoms): 1,949 s on 16 vCPUs (AMD EPYC).", "rev-vdW-DF2 relaxation of a slab in our DFT code (112 atoms): 39 s on 16 vCPUs (AMD EPYC).", "rev-vdW-DF2 single point on a slab in our DFT code, with a search for lower electronic states, 3 runs (112 to 152 atoms): 21 to 277 s each on 16 vCPUs (AMD EPYC, Intel Xeon).", "r²SCAN+rVV10 single point on a slab in our DFT code, with a search for lower electronic states, 2 runs (112 to 152 atoms): 121 to 1,413 s each on 16 vCPUs (AMD EPYC).", "optB88-vdW single point on a slab in our DFT code, with a search for lower electronic states, 2 runs (112 to 152 atoms): 41 to 217 s each on 16 vCPUs (AMD EPYC).", "RPBE single point on a slab in our DFT code, with a search for lower electronic states, 2 runs (112 to 152 atoms): 27 to 128 s each on 16 vCPUs (AMD EPYC).", "searches for saddles and their ends with a learned potential, and not DFT (152 atoms): 30 s on one shared H100.", "rev-vdW-DF2 force constants of an adsorbate by finite differences in our DFT code, 7 runs (152 atoms): 1,093 to 3,929 s each on 16 vCPUs (AMD EPYC, Intel Xeon)."]}